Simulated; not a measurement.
{"formula": "Cs8Au3I4", "space_group": "C2/m", "property": "electric field gradients and quadrupole couplings", "method": {"name": "r²SCAN+rVV10", "program": "dft", "known_error": "In our tests on 74 crystals, none a known magnet or with a U, 83 quadrupole couplings lay typically 10% from the measured ones, but small ones can be far off, and in four salts with nearly degenerate d orbitals Fe's Mössbauer splittings were mostly 1.6 to 3 times too large."}, "notes": ["The gradients are for atoms at rest. Vzz is the tensor's principal value of largest size. A coupling is the size of eQVzz/h, for the isotope's tabulated quadrupole moment Q (Stone, IAEA, INDC(NDS)-0833, 2021). A site's number counts its element's sites in the structure's order. The gradients are calculated with harder PAW data than usual, which can change the gradients at elements other than Au by about a tenth.", "Spin–orbit coupling is left out, which can move the gradients at and beside Au and I. In our tests it moved some heavy elements' by next to nothing, and Bi's in Bi₂Se₃ by over half.", "The gradients are those of the magnetic state, whose order, uneven filling of the orbitals or slight distortion can give a site a gradient or an asymmetry that the structure's symmetry forbids. Where it makes a site's atoms differ, the largest is given. An NQR line leaves out the hyperfine field of that order, which would split it.", "The remaining notes are on the crystal's structure and ground state.", "r²SCAN+rVV10 can choose the wrong magnetic order, or give one to a crystal that really has none."], "caution": "Some of these results are doubtful; see the notes after them.", "values": {"sites": {"Cs1": {"Vzz_1e21_V_per_m2": -2.81, "asymmetry": 0.75, "isotope": "133Cs", "quadrupole_coupling_size_MHz": 0.233, "highest_NQR_line_MHz": 0.047}, "Cs2": {"Vzz_1e21_V_per_m2": -3.58, "asymmetry": 0.1, "isotope": "133Cs", "quadrupole_coupling_size_MHz": 0.297, "highest_NQR_line_MHz": 0.064}, "Cs3": {"Vzz_1e21_V_per_m2": -1.7, "asymmetry": 0.28, "isotope": "133Cs", "quadrupole_coupling_size_MHz": 0.141, "highest_NQR_line_MHz": 0.03}, "Cs4": {"Vzz_1e21_V_per_m2": 2.96, "asymmetry": 1.0, "isotope": "133Cs", "quadrupole_coupling_size_MHz": 0.246, "highest_NQR_line_MHz": 0.047}, "I1": {"Vzz_1e21_V_per_m2": 0.77, "asymmetry": 0.88, "isotope": "127I", "quadrupole_coupling_size_MHz": 12.8, "highest_NQR_line_MHz": 3.45}, "I2": {"Vzz_1e21_V_per_m2": -1.27, "asymmetry": 0.88, "isotope": "127I", "quadrupole_coupling_size_MHz": 21.1, "highest_NQR_line_MHz": 5.7}, "I3": {"Vzz_1e21_V_per_m2": 0.7, "asymmetry": 0.91, "isotope": "127I", "quadrupole_coupling_size_MHz": 11.6, "highest_NQR_line_MHz": 3.12}}}, "structure": {"cell": {"a": 14.95, "b": 14.935, "c": 10.498, "beta": 134.66}, "sites": [["Cs", "4g", 0, 0.243, 0], ["Cs", "4h", 0, 0.2459, 0.5], ["Cs", "4i", 0.2414, 0, 0.489], ["Cs", "4i", 0.2391, 0, 0.991], ["Au", "2a", 0, 0, 0], ["Au", "4f", 0.25, 0.25, 0.5], ["I", "2b", 0, 0.5, 0], ["I", "2d", 0, 0.5, 0.5], ["I", "4e", 0.25, 0.25, 0]], "relaxed_in": "r²SCAN+rVV10", "starting_structure": "a calculated one from the Alexandria database"}, "ground_state": {"method": "r²SCAN+rVV10", "program": "dft", "energy_above_hull_meV_per_atom": 91, "magnetic_order": "ferromagnetic", "kind_of_order_is_decided_in_this_method": false}, "notes_on_the_results": {"notes": ["By Löwdin's projections, Au1's d orbitals hold 9.84 electrons, and dxy + dx²−y² − (dxz + dyz)/2 − dz² is 0.00, with z along the axis of Vzz; Au2's d orbitals hold 9.85 electrons, and dxy + dx²−y² − (dxz + dyz)/2 − dz² is 0.00, with z along the axis of Vzz. These counts move charge from anions to cations, so they compare only between sites with like neighbours, and to about 0.03 electron. A positive imbalance makes Vzz more positive, but uneven p orbitals, which aren't counted, often outweigh it.", "Where the asymmetry is near 1, Vzz's sign and axis say little.", "The remaining notes are on the crystal's structure and ground state.", "The magnetic order is undecided, since a rougher run with opposed spins, which are slight within the atomic spheres, ended near or below parallel spins and wasn't followed up.", "In r²SCAN+rVV10, a gap as narrow as this crystal's is often half the real one, or less."]}, "run_times": {"this_property": ["r²SCAN+rVV10 single point with electric field gradients (15 atoms, 48 k-points, spin-polarised, 800 eV cutoff): 3.8 min on 16 vCPUs (Intel Xeon).", "r²SCAN+rVV10 single point (15 atoms, 48 k-points, spin-polarised): 96 s on 16 vCPUs (Intel Xeon).", "Together these used 86 vCPU-minutes."]}}